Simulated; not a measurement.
{"formula": "AgNb3O8", "space_group": "Ibam", "property": "point defect", "of": {"defect": "Nb vacancy", "site": ["Nb", "8j", 0.2453, 0.2338, 0]}, "method": {"name": "HSE06 supercell at one k-point, with the atoms held where r²SCAN left them after a search in PBEsol, and corrected for its size", "program": "VASP 6.6.1, with our DFT code for the band gap and the permittivities, and pydefect 0.10.1 for the correction", "known_error": "This sort of defect wasn't checked systematically, but donors' levels deeper than 0.1 eV were 0.3 eV from measured ones on average, and anion vacancies' 0.5 eV."}, "notes": ["Only the nearest neighbours are listed, so longer bonds may be left out.", "In such a compound of Nb, HSE06's gap may be too wide as well as too narrow, and the levels' depths err with it.", "The remaining notes are on the crystal's structure and ground state.", "The measured crystal that matches it was made under high pressure, and may be only metastable at normal pressure.", "A real form can lie above another if it is made at high pressure or temperature. DFT can also misrank two forms, as r²SCAN puts rutile above anatase, and hcp Co above bcc.", "r²SCAN puts Cu's and Ag's filled d levels too high, so such a compound's gap is typically 0.8 to 1.5 eV too narrow, and can close."], "caution": "Some of these results are doubtful; see the notes after them.", "values": {"host_band_gap_eV": 3.04, "stable_charges": null, "transition_levels": [{"charges": "+2/-1", "above_valence_band_eV": null, "below_conduction_band_eV": null}, {"charges": "-1/-3", "above_valence_band_eV": 1.46, "below_conduction_band_eV": 1.58}, {"charges": "-3/-5", "above_valence_band_eV": 1.6, "below_conduction_band_eV": 1.44}]}, "structure": {"cell": {"a": 7.396, "b": 10.359, "c": 7.048}, "sites": [["Ag", "4a", 0, 0, 0.25], ["Nb", "4b", 0.5, 0, 0.25], ["Nb", "8j", 0.2453, 0.2338, 0], ["O", "8j", 0.0124, 0.1684, 0], ["O", "8j", 0.1097, 0.5744, 0], ["O", "16k", 0.1924, 0.3581, 0.1994]], "relaxed_in": "r²SCAN", "starting_structure": "a measured one from the Crystallography Open Database"}, "ground_state": {"method": "r²SCAN", "program": "our DFT code", "energy_above_hull_meV_per_atom": 9, "magnetic_order": "none"}, "notes_on_the_results": {"notes": ["Charges from +3 to −5 were calculated, in a supercell of 96 atoms whose images lie 10.2 Å apart. There, at one mean-value k-point, away from Γ, VASP relaxed 69 defect structures with PBEsol, and then, with r²SCAN, the best at each charge that the defect held. A relaxation stops, often at its first step in the second functional, once it is predicted to gain under 4 meV more in the first or 8 meV in the second, and that gain is counted. One that runs out of steps may have up to 50 meV left. The size correction (after Kumagai and Oba) uses a static permittivity of 24 to 76 by axis. Of two sites it is on the one that is lowest at a charge of −5, by 0.72 eV in PBEsol. Its other charges were started only there, and on another site its levels may differ.", "VASP then ran HSE06 on nine of the defect's structures and on the perfect cell, with the atoms held. Those are the states that were stable in r²SCAN or might become so, and the hybrid hasn't tested any other charge. The valence-band top is the perfect cell's highest level, moved by r²SCAN's step from its k-point to the true top, and the gap of 3.0 eV is HSE06's by our DFT code.", "The study in r²SCAN has these doubts. The energy at a charge of +2 turns on whether one of its orbitals shifts with a band edge from r²SCAN to HSE06, so neither that nor its levels are settled. The closed shell at a charge of +1 came out unstable beside a stable open one, from whose structure it wasn't started. So a lower form or spin of it may have been missed, and its energy and levels aren't settled. With the Fermi level at the conduction-band bottom, Ag on Nb's site and a distant vacancy of Ag together cost 0.7 eV less, so there this vacancy may turn into such a pair. Whether a charge more positive than +1 is stable isn't known, since that turns on an energy that this method can't give. The hybrid ran only on its structures, so a level beside a charge of +1 isn't settled here either.", "As the Fermi level rises through the gap, the defect's charge seems to go from +2 to −1, then −3, then −5. (+2/−1) isn't settled, and came out 0.63 eV above the valence-band top and 2.41 eV below the conduction-band bottom. It takes more than one electron at once (negative U), and there the charge +1 lies 0.09 eV higher and 0 lies 0.18 eV higher. (−1/−3) lies 1.46 eV above the valence-band top and 1.58 eV below the conduction-band bottom. It takes more than one electron at once (negative U), and there the charge −2 lies 0.24 eV higher. (−3/−5) lies 1.60 eV above the valence-band top and 1.44 eV below the conduction-band bottom. It takes more than one electron at once (negative U), and there the charge −4 lies 0.49 eV higher.", "Counting from the valence-band top, the study from r²SCAN's energies, in the same gap, has (+2/0) at 0.79 eV; (0/−2) at 1.36 eV; (−2/−3) at 1.38 eV; (−3/−5) at 1.56 eV. Not all of that study's levels are settled.", "At a charge of −5, its 5 nearest O (at first 1.85 to 2.22 Å away) move by up to 0.4 Å outwards. At a charge of −3, its 5 nearest O (at first 1.85 to 2.22 Å away) move by up to 0.4 Å outwards and 0.1 Å inwards, and two O have formed a bond of 1.43 Å. At a charge of −1, one O atom nearby moves 1.6 Å towards the site, and then has 2 O at 1.43 Å, while one other O atom moves 0.9 Å towards the site. At a charge of +2, with one unpaired electron and 61% of the atoms' spin on two Ag and three O, one O atom nearby moves 1.8 Å, into the empty site, and then has 2 O at 1.40 Å, while one other O atom moves 1.0 Å towards the site.", "At a charge of +2, HSE06 leaves a force of 1.5 eV/Å, net of any in the perfect cell, on an atom, so that state might gain up to some tenths of an eV by relaxing.", "At a charge of −3 or above, the vacancy's holes can bond the anions around it in many ways. So further starting structures brought those anions together, or moved one towards the empty site. The most promising new structures, if any, were also relaxed in r²SCAN, and count where it finds them clearly lower. A still lower one isn't ruled out. At a charge of −5 the correction for the cell's size is 1.7 eV. It takes the charge as a point, and hasn't been tested here at so high a charge, so what rests on that state is less sure than usual.", "The remaining notes are on the crystal's structure and ground state.", "The crystal lies 9 meV per atom above another structure of this formula, one built by analogy with a form of AgTa₃O₈, in space group P2_1/c."]}, "run_times": {"this_property": ["Our DFT code, r²SCAN single point (24 atoms, 45 k-points): 14 s on 4 vCPUs (Intel Xeon).", "Our DFT code, HSE06 single point with band energies (24 atoms, 45 k-points, bands at 2 k-points): 88 s on 16 vCPUs (AMD EPYC).", "Our DFT code, r²SCAN single point with band energies (24 atoms, 4×4×4 k-mesh, bands at 4 k-points): 18 s on 4 vCPUs (AMD EPYC).", "Our DFT code, r²SCAN DFPT Γ-point phonons, permittivity and Born charges with their ground state (24 atoms, 72 k-points, further k-points of its own for the field's response): 6 s on one H100 GPU.", "Our DFT code, r²SCAN DFPT Γ-point phonons with their ground state (24 atoms, 6×6×6 k-mesh): 2.9 min on 16 vCPUs (AMD EPYC).", "pydefect, finite-size charge corrections, 90 runs: 2 to 5 s each on 4 vCPUs, summing to 3.7 min.", "Its runs, timed or not, include those on the perfect crystal, and the semilocal search for the defect's structures."]}}